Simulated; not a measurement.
{"step": "a step that breaks As6–H243 and forms As2–H243 and As3–As6, which the search gave in place of As–H → bare As + H in a nearby bond, in a cell of charge +1", "site": "a dangling bond on As, backed by two Ga and one Al", "place": "1.0 Å into the GaAs from interface 2, the lower As-terminated (001) face of GaAs under Al₂O₃", "stack": "Al₂O₃ on As-terminated GaAs(001)", "model": "The clean cell has 242 atoms and is 11.3 × 11.3 Å in the plane. It repeats 19 Å of GaAs and 12 Å of amorphous Al₂O₃, with no vacuum. The cell is a periodic stack of 19 Å of GaAs(001), at its own r²SCAN lattice in the plane, and 12 Å of amorphous Al₂O₃, of about 3.1 g/cm³. The channel's two faces have 12 As–Al and 4 As–H bonds, and 4 As–As between their own atoms. The film has just enough oxygen to close every shell. The learned potentials NEP89 and PET-MAD melted the film and cooled it over about 110 ps, with restraints that kept the faces' chosen bonds, the layers and a small dipole, and kept it from crystallising. It was chosen from several such quenches for a clean gap and a weak field in the channel, in r²SCAN. r²SCAN made and undid 24 defects in it, to let it settle, and relaxed its atoms and its period. A real interface has many local structures, and this is only one model. Its faces' As was allowed to bond to the film's metal but not to O, which sets a large dipole. Eight As atoms there are threefold. In HSE06 the film's bands, and probably its defects' levels with them, lie 1.0 eV lower against the channel than on a cation-terminated (001) face, and the barrier for electrons is 0.4 eV in place of 1.4. Measured barriers are nearer the latter.", "method": "Plane-wave PAW DFT in our DFT code, with waves that fade out about a cutoff of 510 eV and end at 561, the one k-point (¼, ¼, ¼) and 0.01 eV of Gaussian smearing. A model of springs sketched routes for this step, with its possible partners and the sides from which they meet. PET-MAD and another learned potential followed those, and proposed 7 routes. The meta-GGA r²SCAN took a single point at each one's top, and relaxed the ends of each, with all atoms free in a fixed lattice. It ran a climbing-image nudged elastic band of five inner images on 2 of them, and the one with about the lowest top is given, with a preference for the named bonds and for low ends. The screened hybrid HSE06 then relaxed that route's ends and band again. The values in the double range-separated hybrid HISS are single points on HSE06's structures. A charge's periodic images are removed by this study's own solution of Komsa and Pasquarello's model for layered dielectrics. A band edge is the bulk's in the same functional, lined up by the potential in its layer. Every functional's start, top and end were solved with a search for lower electronic states. This is one step at one site of one model, and another mechanism can be lower. The energies have no vibrations, tunnelling or temperature.", "known_errors": "Against 10 measured activation energies of H₂'s reaction with dangling bonds and of the H's loss, with zero-point terms, HSE06 was 0.35 eV off on average (16% of their size). That missed our marks, but beat predicting no change between like cases. The others' mean misses were: HISS 0.36 eV (17%), r²SCAN 0.39 eV (18%). At the Si and Ge of a channel, its barriers counted from H₂ in the gas were on average 0.33 eV too low (21%), and its energies to free an H atom 0.48 eV too high (18%). Some of the measured barriers count from H₂ dissolved in the oxide, which could move that first error by 0.1 eV (6%) either way. Those are all in Si, SiGe, SiC or SiO₂, and no other material's, passivant's or step's energy was checked. This stack's HSE06 barrier for holes from GaAs into amorphous Al₂O₃, as a mean over its interfaces, is 1.01 eV (36%) over the median of 3 laboratories' measurements, which span 0.7 eV. This stack's HSE06 barrier for electrons from the valence edge of GaAs into amorphous Al₂O₃, as a mean over its interfaces, is 1.87 eV (54%) under the median of 2 laboratories' measurements. In 162 cases drawn at random, a wider search from another seed found a top over 0.1 eV lower in r²SCAN for 11, by up to 1.05 eV (65% of its barrier). In 124 cases, VASP's r²SCAN barrier on the same structures differed by 0.01 eV on average (0.9%).", "notes": ["The path was begun for the named step, so a more direct one between these ends can be much lower.", "In HSE06 As3 doesn't end bare, but bonded to As6 too.", "In HSE06 the step between the relaxed ends differs from its name, as As3–H243 is parted at both ends.", "In HSE06 and r²SCAN H243 ends on As2 alone, and not midway in a bond.", "In r²SCAN the step between the relaxed ends differs from its name, as As1–As8 also breaks and As3–H243 is parted at both ends.", "The two paths differ in whether As1–As8 changes, so some of the functionals' spread may come from that."], "conventions": "The reaction energy is the end's less the start's. Each is this route's own local minimum, with the reactants or the products side by side, and their lowest form can lie well under it. Atoms keep their numbers in the clean stack, but for added ones and the site's own H, which follow those, and z runs across the layers. Each near atom is given in one periodic image, so a bond may cross the cell's edge. An IAO charge is an atom's charge in our DFT code's intrinsic atomic orbitals. This thin cell's gap is wider than the bulk's, so it can hold a carrier on atoms that it would leave in a thick layer.", "bonds_in_HSE06": {"broken": ["As6–H243"], "formed": ["As2–H243", "As3–As6"]}, "barrier_eV": {"HSE06": 1.03, "HISS": 1.27, "r²SCAN": 1.07}, "reverse_barrier_eV": {"HSE06": 1.46, "HISS": 1.69, "r²SCAN": 1.42}, "reaction_energy_eV": {"HSE06": -0.43, "HISS": -0.42, "r²SCAN": -0.35}, "eV over the neutral passivated site alone and a hole at the valence edge of GaAs": {"start": {"HSE06": -0.11, "HISS": -0.3, "r²SCAN": 0.09}, "top": {"HSE06": 0.92, "HISS": 0.97, "r²SCAN": 1.17}, "end": {"HSE06": -0.54, "HISS": -0.72, "r²SCAN": -0.26}}, "agreement_of_the_functionals": {"spread_of_the_barrier": "0.24 eV, or 23% of HSE06's barrier", "all_give_the_reaction_energy_one_sign": true}, "paths": {"HSE06": {"distance_along_it_angstrom": [0.0, 1.1, 2.26, 3.29, 4.47, 5.62, 6.71], "uncorrected_energy_eV": [0.0, 0.31, 0.69, 0.57, 1.02, 0.05, -0.44], "lengths_angstrom": {"As2–H243": [4.02, 3.58, 3.19, 2.62, 1.96, 1.53, 1.53], "As3–As6": [3.59, 3.46, 2.56, 2.45, 2.47, 2.49, 2.49], "As3–H243": [2.03, 1.52, 1.53, 1.54, 1.8, 3.01, 3.98], "As6–H243": [1.58, 2.47, 2.82, 2.97, 2.77, 3.19, 4.03], "Ga12–H243": [3.11, 2.33, 1.98, 2.05, 2.26, 2.63, 3.05]}}, "r²SCAN": {"distance_along_it_angstrom": [0.0, 1.25, 2.32, 3.18, 4.36, 5.44, 6.61], "uncorrected_energy_eV": [0.0, 0.51, 0.76, 0.61, 1.07, 0.21, -0.36], "lengths_angstrom": {"As1–As8": [2.55, 2.55, 2.64, 2.79, 2.57, 2.72, 2.89], "As2–H243": [4.04, 3.41, 3.13, 2.64, 1.96, 1.54, 1.53], "As3–As6": [3.57, 3.54, 2.65, 2.46, 2.49, 2.5, 2.5], "As3–H243": [1.98, 1.52, 1.54, 1.55, 1.8, 2.95, 3.99], "As6–H243": [1.61, 2.65, 2.98, 2.98, 2.79, 3.15, 4.04], "Ga12–H243": [3.12, 2.14, 1.93, 2.01, 2.25, 2.61, 3.05]}}}, "hydrogen's_vibrations_in_r²SCAN": {"moving_atoms_with_all_others_held": ["H243"], "harmonic_modes_per_cm": {"start": [573, 624, 1195], "top": ["557i", 589, 767], "end": [573, 653, 1989]}, "zero_point_energy_to_add_eV": {"barrier": {"H": -0.064, "D": -0.045}, "reverse_barrier": {"H": -0.115, "D": -0.082}, "reaction_energy": {"H": 0.051, "D": 0.036}}}, "rates": {"about": "Estimates as (kT/h) exp(−barrier/kT), with any zero-point term above, and with no entropy or tunnelling. They are for atoms that already lie as at that end, so the supply of a reactant isn't in them. A barrier under 0.15 eV has none, nor has a path with no top between its ends, or an end that is held or that lies over a dip. The isotope ratio is from the harmonic partition functions of the modes above. An error of 0.1 eV is a factor of 18 at 125 °C, and of 6 at 400 °C.", "forward at 125 °C": {"log10_per_second": {"HSE06": 0.7, "HISS": -2.3, "r²SCAN": 0.2}, "spread_in_decades": 3.0, "rate_over_that_with_D_for_every_moving_H": 1.9}, "forward at 400 °C": {"log10_per_second": {"HSE06": 5.9, "HISS": 4.1, "r²SCAN": 5.6}, "spread_in_decades": 1.8, "rate_over_that_with_D_for_every_moving_H": 1.6}, "reverse at 125 °C": {"log10_per_second": {"HSE06": -4.1, "HISS": -7.0, "r²SCAN": -3.6}, "spread_in_decades": 3.4, "rate_over_that_with_D_for_every_moving_H": 2.8}, "reverse at 400 °C": {"log10_per_second": {"HSE06": 3.1, "HISS": 1.4, "r²SCAN": 3.4}, "spread_in_decades": 2.0, "rate_over_that_with_D_for_every_moving_H": 1.9}}, "electrons_in_HSE06": {"gap of GaAs, eV": 1.25, "start": {"iao_charges": {"H243": 0.01, "As3": -0.12, "As2": -0.37, "Ga12": 0.08}, "hirshfeld_spins": {"As3": 0.57, "As6": 0.18}, "localised orbitals over the valence edge of GaAs": [{"eV": 0.61, "spin": "down", "filling": 0.0, "largest_shares": {"As3": 0.42, "As6": 0.14, "H243": 0.12}}]}, "top": {"iao_charges": {"H243": 0.0, "As3": -0.05, "As2": -0.33, "Ga12": 0.1}, "hirshfeld_spins": {"Ga11": 0.14, "H243": 0.11, "Ga13": 0.1, "As2": 0.06}, "localised orbitals over the valence edge of GaAs": [{"eV": 0.26, "spin": "up", "filling": 1.0, "largest_shares": {"Ga11": 0.13, "H243": 0.12, "Ga13": 0.1, "As2": 0.07}}, {"eV": 0.88, "spin": "down", "filling": 0.0, "largest_shares": {"Ga11": 0.12, "H243": 0.1, "Ga13": 0.09, "As2": 0.05}}]}, "end": {"iao_charges": {"H243": 0.01, "As3": -0.09, "As2": -0.12, "Ga12": 0.08}, "hirshfeld_spins": {"As1": 0.28, "As8": 0.2, "Al211": 0.07}, "localised orbitals over the valence edge of GaAs": [{"eV": 0.37, "spin": "up", "filling": 1.0, "largest_shares": {"As1": 0.21, "As8": 0.19, "Al211": 0.06, "As7": 0.05}}, {"eV": 1.13, "spin": "down", "filling": 0.0, "largest_shares": {"As1": 0.18, "As8": 0.14, "Al211": 0.06, "H243": 0.05}}]}}, "ends_in_HSE06": {"start": [{"atom": "H243", "bonds_angstrom": {"As6": 1.581}}, {"atom": "As3", "bonds_angstrom": {"Ga11": 2.424, "Ga12": 2.462}, "bond_angles_degrees": [103.9]}, {"atom": "As2", "bonds_angstrom": {"Ga12": 2.439, "Al154": 2.439, "Ga13": 2.445}, "bond_angles_degrees": [98.8, 100.0, 124.8]}, {"atom": "Ga12", "bonds_angstrom": {"As2": 2.439, "As3": 2.462, "As17": 2.473, "As20": 2.507}, "bond_angles_degrees": [98.0, 105.3, 109.5, 110.0, 111.4, 121.7]}], "end": [{"atom": "H243", "bonds_angstrom": {"As2": 1.526}}, {"atom": "As3", "bonds_angstrom": {"As6": 2.485, "Ga11": 2.509, "Ga12": 2.511, "Al184": 2.781}, "bond_angles_degrees": [92.7, 98.0, 103.7, 107.4, 120.6, 130.9]}, {"atom": "As2", "bonds_angstrom": {"H243": 1.526, "Ga12": 2.477, "Al154": 2.48, "Ga13": 2.516}, "bond_angles_degrees": [96.4, 99.5, 102.7, 106.5, 107.6, 136.4]}, {"atom": "Ga12", "bonds_angstrom": {"As17": 2.43, "As2": 2.477, "As20": 2.5, "As3": 2.511}, "bond_angles_degrees": [103.0, 103.5, 103.6, 107.2, 111.6, 125.6]}]}, "near_atoms_in_HSE06_angstrom": {"start": {"H243": [-1.9, 0.65, 0.41], "As3": [-0.56, 2.17, 0.29], "As2": [1.78, -0.94, 0.29], "Ga12": [0.91, 0.82, 1.73], "O196": [-0.65, -0.25, -2.26], "As6": [-3.0, -0.47, 0.21], "Al154": [2.2, 0.34, -1.74], "Al184": [-0.66, 1.58, -2.52], "O125": [1.19, 1.74, -2.3], "Ga9": [-1.87, -2.01, 1.75], "Al214": [0.01, -1.8, -2.8], "As17": [-0.45, -0.6, 3.23], "Al180": [-2.49, -0.6, -2.43], "O148": [2.06, -1.0, -2.94], "O215": [-2.5, 1.35, -2.72], "O158": [0.95, -3.26, -2.28], "As1": [-0.96, -4.09, 0.41], "Ga11": [-1.76, 3.59, 1.84], "Ga13": [3.52, -1.8, 1.78], "O208": [-0.68, 3.46, -2.69], "O143": [3.96, 0.7, -1.95], "As20": [2.42, 2.27, 3.11], "Al209": [2.74, -2.76, -2.63], "Ga16": [-4.66, 0.93, 1.58], "As24": [-3.29, 2.24, 3.21], "Ga10": [0.93, -4.8, 1.94]}, "top, those over 0.1 Å from the start": {"H243": [0.0, 0.0, 0.0], "As3": [-0.94, 1.52, 0.24], "Ga12": [0.93, 0.81, 1.9], "O196": [-0.66, -0.27, -2.37], "As6": [-2.75, -0.16, 0.25], "Al214": [-0.09, -1.86, -2.8], "O215": [-2.51, 1.37, -2.82], "Ga11": [-1.8, 3.48, 1.76]}, "end, those over 0.1 Å from the start": {"H243": [1.01, -1.71, 0.24], "As3": [-1.02, 1.72, 0.28], "As2": [2.09, -0.66, 0.42], "Ga12": [0.76, 0.88, 1.84], "As6": [-2.7, -0.12, 0.25], "Ga9": [-1.78, -1.94, 1.69], "Al214": [-0.09, -1.85, -2.8], "As1": [-0.77, -3.95, 0.44], "Ga11": [-1.93, 3.55, 1.73], "Ga13": [3.65, -1.92, 1.94]}}, "other_routes_in_r²SCAN": ["Its top lies 0.22 eV over the given one's, and in it As3–H243 doesn't change as named.", "Its end relaxed to the start's bonds, or most of the way."], "run_times": ["r²SCAN relaxation in our DFT code (242 atoms): 146 s on 16 vCPUs (AMD EPYC).", "r²SCAN single point with a search for lower states in our DFT code (242 atoms): 100 s on 32 vCPUs (AMD EPYC).", "sketches of the reaction's routes from a model of springs: 5 s on 2 vCPUs (AMD EPYC).", "searches for saddles and their ends with a learned potential, and not DFT (242 atoms): 51 s on one shared H100.", "r²SCAN single point in our DFT code, 7 runs (242 atoms): 184 to 317 s each on 16 vCPUs (AMD EPYC 9755, Intel Xeon, Intel Xeon Platinum 8488C).", "r²SCAN relaxation of a reaction's end in our DFT code, 11 runs (242 atoms): 285 to 3,927 s each on 16 vCPUs (AMD EPYC, AMD EPYC 9R45, Intel Xeon).", "search of the reaction's routes with the learned potential PET-MAD (242 atoms): 332 s on 16 vCPUs (Intel Xeon).", "r²SCAN elastic band in our DFT code, 2 runs (242 atoms): 1,274 to 4,790 s each on 32 vCPUs (AMD EPYC, Intel Xeon).", "r²SCAN single point with a search for lower states in our DFT code, 3 runs (242 atoms): 17 to 30 s each on one H100.", "HSE06 relaxation in our DFT code (242 atoms): 32 s on one H200.", "HSE06 single point with a search for lower states in our DFT code (242 atoms): 48 s on one H200.", "HSE06 relaxation of a reaction's end in our DFT code, 2 runs (242 atoms): 439 to 553 s each on 32 vCPUs (AMD EPYC).", "HSE06 elastic band in our DFT code (242 atoms): 463 s on one H100.", "HSE06 single point with a search for lower states in our DFT code, 3 runs (242 atoms): 50 to 70 s each on one H100.", "HISS single point with a search for lower states in our DFT code, 3 runs (242 atoms): 62 to 86 s each on one H100.", "HISS single point with a search for lower states in our DFT code (242 atoms): 74 s on one H200.", "r²SCAN displacements of hydrogen in our DFT code, 3 runs (242 atoms): 530 to 2,312 s each on 16 vCPUs (AMD EPYC, Intel Xeon)."]}